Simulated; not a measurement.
{"formula": "La3GaO6", "space_group": "Cmc2_1", "property": "elastic stiffness", "method": {"name": "r²SCAN, from the stresses under strains of about 1% with the atoms relaxed, at 0 K", "program": "dft", "known_error": "In our tests of r²SCAN on semiconductors and insulators without moments, the bulk modulus was typically 6% from the measured one (167 crystals), and the shear modulus 4%, mostly too high (57)."}, "notes": ["The constants are the independent ones, in Voigt's notation, with x along a and y in the plane of a and b.", "The first three moduli are a polycrystal's, as Hill's means of Reuss's and Voigt's bounds, and they give the sound speeds and the Debye temperature. The hydrostatic bulk modulus is a single crystal's, in the limit of zero pressure. The minimum conductivity is Cahill's estimate of what vibrations alone would carry in the same solid fully disordered, at high temperature, and isn't the crystal's.", "An elastically stable crystal can still have unstable vibrations.", "The remaining notes are on the crystal's structure and ground state.", "The gap in r²SCAN is typically 20 to 30% too narrow, by our tests."], "values": {"bulk_modulus_GPa": 124, "shear_modulus_GPa": 47.1, "young_modulus_GPa": 125, "poisson_ratio": 0.33, "elastically_stable": true, "elastic_constants_GPa": {"C11": 193, "C12": 75.0, "C13": 89.7, "C22": 191, "C23": 91.1, "C33": 230, "C44": 46.8, "C55": 40.5, "C66": 34.5}, "density_g_per_cm3": 6.12, "hydrostatic_bulk_modulus_GPa": 123, "bulk_modulus_bounds_GPa": [123, 125], "shear_modulus_bounds_GPa": [45.9, 48.2], "universal_anisotropy_index": 0.26, "bulk_over_shear_modulus": 2.64, "young_moduli_along_x_y_z_GPa": [148, 145, 168], "linear_compressibilities_along_x_y_z_per_TPa": [3.09, 3.11, 1.91], "longitudinal_sound_speed_km_per_s": 5.53, "transverse_sound_speed_km_per_s": 2.77, "mean_sound_speed_km_per_s": 3.11, "debye_temperature_K": 369, "minimum_lattice_thermal_conductivity_W_per_m_K": 0.98}, "structure": {"cell": {"a": 9.404, "b": 11.829, "c": 5.684}, "sites": [["La", "4a", 0, 0.1053, 0], ["La", "8b", 0.1937, 0.3929, 0.0375], ["Ga", "4a", 0, 0.3085, 0.5752], ["O", "4a", 0, 0.286, 0.2537], ["O", "4a", 0, 0.4547, 0.6992], ["O", "8b", 0.1516, 0.2402, 0.7365], ["O", "8b", 0.159, 0.0114, 0.2719]], "relaxed_in": "r²SCAN", "starting_structure": "a calculated one from the Materials Project"}, "ground_state": {"method": "r²SCAN", "program": "dft", "energy_above_hull_meV_per_atom": 0, "magnetic_order": "none"}, "run_times": {"this_property": ["r²SCAN relaxation in a fixed cell for the elastic constants, 7 runs (20 atoms, 54 k-points): from 15 s (3 steps) to 29 s (5 steps) on 16 vCPUs (AMD EPYC), summing to 2.7 min."]}}